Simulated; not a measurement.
{"formula": "Sr4CoHfO8", "space_group": "Cmmm", "property": "effective masses", "method": {"name": "r²SCAN+U without spin–orbit coupling or phonons, as the bare bands' conductivity masses, averaged over each edge's carriers at 300 K", "program": "The DFT code and BoltzTraP2 26.3.1"}, "notes": ["A carrier's mass is the harmonic mean over directions.", "The distance to the next band is the least at one k-point, among the states within 0.1 eV of the edge.", "The masses are averaged over magnetic domains.", "The moments are held in their order, which a real crystal may have lost at 300 K. Another order, even of nearly the same energy, can halve or double a heavy mass.", "Values are capped at 50 mₑ. A heavier mass is only rough, and the interpolation's noise can make it far too light.", "These masses can depend strongly on the U, and with the same U two codes differed by a quarter in one of our tests. Real carriers in such a crystal may hop as small polarons, which are left out.", "The remaining notes are on the crystal's structure and ground state.", "In our tests on oxides, the gap in r²SCAN with a U missed measured ones by 0.5 eV on average, and was about as often too wide as too narrow.", "r²SCAN+U can choose the wrong magnetic order, or give one to a crystal that really has none."], "caution": "Some of these results are doubtful; see the notes after them.", "structure": {"cell": {"a": 5.511, "b": 12.656, "c": 5.507}, "sites": [["Sr", "4i", 0, 0.3529, 0], ["Sr", "4j", 0, 0.1439, 0.5], ["Co", "2a", 0, 0, 0], ["Hf", "2c", 0.5, 0, 0.5], ["O", "4i", 0, 0.1541, 0], ["O", "4j", 0, 0.3354, 0.5], ["O", "8o", 0.2398, 0, 0.2382]], "relaxed_in": "r²SCAN+U (U = 2.3 eV on Co)", "starting_structure": "a guess, made by putting other elements into another crystal's structure, and relaxing or resizing it with learned potentials"}, "values": {"electron_mass_mₑ": 47, "electron_masses_by_direction_mₑ": {"along b": 31, "along c": 48, "along a": "over 50"}, "electron_density_of_states_mass_mₑ": 15, "effective_density_of_conduction_states_at_300_K_per_cm3": 1.5e+21, "distance_to_the_next_conduction_band_of_its_spin_eV": 0.21, "hole_mass_mₑ": 3.3, "hole_masses_by_direction_mₑ": {"along c": 2.0, "along b": 3.1, "along a": 12}, "hole_density_of_states_mass_mₑ": 4.8, "effective_density_of_valence_states_at_300_K_per_cm3": 2.6e+20, "distance_to_the_next_valence_band_of_its_spin_eV": 0.0}, "ground_state": {"method": "r²SCAN+U", "program": "dft", "energy_above_hull_meV_per_atom": 5, "magnetic_order": "antiferromagnetic"}, "notes_on_the_results": {"notes": ["Electrons: 31.1 mₑ along b, 48.4 along c and 90 along a, with a harmonic mean of 46.9. Their density-of-states mass, with all bands and valleys, is 15.2 mₑ. At the edge's own wavevector, the next band of its spin lies 0.25 eV higher. Among the states within 0.1 eV of the edge, that vertical distance falls to about 0.21 eV.", "The magnetic cell is twice as large as the crystal's primitive cell. That folds the bands, so the next band can be the same one, brought from another wavevector."], "on_the_method": {"known_error": "We have no test on magnets or on bands as narrow as its electrons' and holes', whose masses depend strongly on the functional and the U, and whose real carriers often hop as small polarons."}}, "run_times": {"this_property": ["r²SCAN+U single point with band energies, 5 runs (28 atoms, 120 k-points, spin-polarised): from 74 s (bands at 46 k-points) to 3.6 min (bands at 320 k-points) on 16 vCPUs (AMD EPYC), summing to 12 min.", "BoltzTraP2, band interpolation and Boltzmann transport (28 atoms, 26 bands, 553 irreducible k-points): 7 s on 4 vCPUs (Intel Xeon).", "Together these used 3.1 vCPU-hours."]}}